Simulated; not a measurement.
{"formula": "BaGdCuSe2S", "space_group": "Cmcm", "property": "Mössbauer parameters", "of": {"nucleus": "155Gd"}, "method": {"name": "r²SCAN+rVV10", "program": "dft", "known_error": "In our tests its isomer shifts missed 17 measured ones by 0.02 mm/s on average, of a range of 0.7."}, "notes": ["The parameters are for atoms at rest. Velocities are for the γ ray of 86.5 keV. The coupling is eQVzz, for the ground level's tabulated quadrupole moment Q of +1270 mb (Stone, IAEA, INDC(NDS)-0833, 2021).", "The isomer shift is against a source in SmPd₃, from the density at the nucleus by a straight line that is fitted to the measured shifts of 17 sites. Thirteen of those sites are in closely related silicides, and none is in an oxide. In our tests on three metals, Vzz was 0.4 to 1.6 times the measured one.", "Spin–orbit coupling is left out, which can move the gradients at and beside Gd. In our tests it moved some heavy elements' by next to nothing, and Bi's in Bi₂Se₃ by over half.", "The gradients are those of the magnetic state, whose order, uneven filling of the orbitals or slight distortion can give a site a gradient or an asymmetry that the structure's symmetry forbids.", "The remaining notes are on the crystal's structure and ground state.", "The gap in r²SCAN+rVV10 is typically 20 to 30% too narrow, by our tests.", "r²SCAN+rVV10 can choose the wrong magnetic order, or give one to a crystal that really has none."], "structure": {"cell": {"a": 4.114, "b": 13.791, "c": 10.41}, "sites": [["Ba", "4c", 0, 0.2643, 0.25], ["Gd", "4a", 0, 0, 0], ["Cu", "4c", 0, 0.53, 0.25], ["Se", "8f", 0, 0.3616, 0.5627], ["S", "4c", 0, 0.9385, 0.25]], "relaxed_in": "r²SCAN+rVV10", "starting_structure": "a calculated one from the Open Quantum Materials Database"}, "values": {"sites": {"Gd": {"isomer_shift_mm_per_s": 0.54, "quadrupole_coupling_mm_per_s": -1.61, "Vzz_1e21_V_per_m2": -3.66, "asymmetry": 0.63, "Vzz_axis": "towards a neighbouring S"}}}, "ground_state": {"method": "r²SCAN+rVV10", "program": "dft", "energy_above_hull_meV_per_atom": 0, "magnetic_order": "antiferromagnetic"}, "notes_on_the_results": {"notes": ["No hyperfine field is given, since in our tests at Eu and Gd its contact part was 3 to 8 times the whole measured field."]}, "run_times": {"this_property": ["r²SCAN+rVV10 single point with electric field gradients (24 atoms, 72 k-points, spin-polarised): 1.9 min on 16 vCPUs (Intel Xeon)."]}}